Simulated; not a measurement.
{"formula": "TiHg2Cd", "space_group": "P4/mmm", "property": "electric field gradients and quadrupole couplings", "method": {"name": "r²SCAN", "program": "dft", "known_error": "These runs use the DFT code's usual PAW data, as the ground state did."}, "notes": ["The gradients are for atoms at rest. Vzz is the tensor's principal value of largest size. A coupling is the size of eQVzz/h, for the isotope's tabulated quadrupole moment Q (Stone, IAEA, INDC(NDS)-0833, 2021).", "Spin–orbit coupling is left out, which can move the gradients at and beside Hg. In our tests it moved some heavy elements' by next to nothing, and Bi's in Bi₂Se₃ by over half.", "We haven't compared a gradient at Hg with measurement, so the known error doesn't cover it.", "The gradients are those of the magnetic state, whose order, uneven filling of the orbitals or slight distortion can give a site a gradient or an asymmetry that the structure's symmetry forbids. Where it makes a site's atoms differ, the largest is given. An NQR line leaves out the hyperfine field of that order, which would split it.", "The remaining notes are on the crystal's structure and ground state.", "r²SCAN can give a metal moments that are too large, or that the real one lacks, and can choose the wrong order."], "caution": "Some of these results are doubtful; see the notes after them.", "structure": {"cell": {"a": 4.413, "c": 4.13}, "sites": [["Ti", "1a", 0, 0, 0], ["Hg", "2e", 0, 0.5, 0.5], ["Cd", "1c", 0.5, 0.5, 0]], "relaxed_in": "r²SCAN", "starting_structure": "a calculated one from the Materials Project"}, "values": {"sites": {"Ti": {"Vzz_1e21_V_per_m2": 0.2, "asymmetry": 0.0, "isotope": "49Ti", "quadrupole_coupling_size_MHz": 1.19, "highest_NQR_line_MHz": 0.256}, "Hg": {"Vzz_1e21_V_per_m2": 18.7, "asymmetry": 0.2, "Vzz_axis": "at right angles to c", "isotope": "201Hg", "quadrupole_coupling_size_MHz": 175, "highest_NQR_line_MHz": 87.8}, "Cd": {"Vzz_1e21_V_per_m2": 7.54, "asymmetry": 0.0}}}, "ground_state": {"method": "r²SCAN", "program": "dft", "energy_above_hull_meV_per_atom": 60, "magnetic_order": "ferromagnetic"}, "notes_on_the_results": {"notes": ["At Ti and Cd, a coarser mesh of k-points may change the gradient by up to a quarter, or by 0.04 × 10²¹ V/m² where it is small."]}, "run_times": {"this_property": ["r²SCAN single point with electric field gradients (4 atoms, 12,312 k-points, spin-polarised): 33 s on 16 vCPUs (Intel Xeon).", "r²SCAN single point with electric field gradients on a coarser k-mesh as a check (4 atoms, 4,732 k-points, spin-polarised): 2.2 min on 4 vCPUs (Intel Xeon).", "Together these used 18 vCPU-minutes."]}}